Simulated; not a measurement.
{"formula": "Li(NH3)2NH2", "space_group": "C222_1", "property": "refractive index and optical absorption", "method": {"name": "r²SCAN+rVV10 by independent particles, moved to HSE06's gap, without excitons, local fields, phonons or spin–orbit coupling", "program": "dft", "known_error": "In our tests on 54 crystals with direct gaps over 1.2 eV, it missed the refractive index measured below the gap by 3% on average, while Abbe numbers were about a quarter too high, and absorption near the edge was often only half the measured."}, "notes": ["Local fields would lower the index and the absorption most for light polarised perpendicular to its chains.", "The remaining notes are on the crystal's structure and ground state.", "The gap in r²SCAN+rVV10 is typically 20 to 30% too narrow, by our tests."], "caution": "The crystal's structure or ground state is in some doubt; see the notes after the results.", "values": {"refractive_index_at_long_wavelengths": 1.57, "electronic_permittivity": 2.46, "refractive_index_at_589_nm": 1.59, "refractive_index_at_589_nm_by_polarisation": {"along a": 1.58, "along b": 1.62, "along c": 1.56}, "birefringence_at_long_wavelengths": 0.048, "birefringence_at_589_nm": 0.059, "abbe_number": 42, "onset_of_direct_absorption_at_1_per_μm_eV": 4.5, "onset_above_band_gap_eV": 0.31, "onset_of_direct_absorption_at_10_per_μm_eV": 6.1, "direct_absorption_at_589_nm_per_μm": 0, "efficiency_of_an_ideal_solar_cell_0.5_μm_thick_by_direct_absorption_percent": 0.0}, "structure": {"cell": {"a": 5.21, "b": 13.807, "c": 4.854}, "sites": [["Li", "4b", 0, 0.0858, 0.25], ["N", "4a", 0.7826, 0, 0], ["N", "8c", 0.2565, 0.1649, -0.0122], ["H", "8c", 0.0674, 0.3642, 0.5288], ["H", "8c", 0.2034, 0.1326, 0.8069], ["H", "8c", 0.1586, 0.5119, 0.8409], ["H", "8c", 0.2086, 0.2646, 0.4388]], "relaxed_in": "r²SCAN+rVV10", "starting_structure": "a guess, made by putting other elements into another crystal's structure, and relaxing or resizing it with learned potentials"}, "ground_state": {"method": "r²SCAN+rVV10", "program": "dft", "energy_above_hull_meV_per_atom": 20, "magnetic_order": "none"}, "notes_on_the_results": {"notes": ["Every transition is moved up by 1.03 eV, which makes the least direct gap 4.48 eV, as in HSE06. The band gap in HSE06 is 4.19 eV, and without phonons nothing is absorbed between the two.", "The transition across r²SCAN+rVV10's least direct gap, at Γ, is allowed: its Kane energy 2|p|²/m is 1.31 eV, as a mean over polarisations (0.00 along a, 3.9 along b and 0.00 along c).", "Some polarisation reaches 1 per μm at 4.48 eV, and at 5.38 eV all of them do, a spread of 0.90 eV. By axis, it is first reached at 5.31 eV along a, 4.48 eV along b and 5.38 eV along c.", "Up to 11 eV, the mean ε₂, smoothed by 0.1 eV, has peaks of 1.3 at 7.0 eV and 1.7 at 10.4 eV.", "The onsets share the error of HSE06's gap. In our tests on crystals other than halides to which it gave 4 to 6 eV, HSE06 missed 14 measured band gaps by 0.4 eV on average, nearly always too narrow, and 28 edges of absorption by as much, either way.", "The remaining notes are on the crystal's structure and ground state.", "The crystal's relaxation moved far from the starting structure."]}, "run_times": {"this_property": ["HSE06 single point with band energies (24 atoms, 36 k-points, bands at 4 k-points): 11 s on 16 vCPUs (AMD EPYC).", "r²SCAN+rVV10 single point with independent-particle optics (24 atoms, 120 k-points, 60-point k-mesh for the optics, 76 bands, k·p interpolation between the k-points): 53 s on 4 vCPUs (Intel Xeon).", "r²SCAN+rVV10 single point with independent-particle optics (24 atoms, 120 k-points, 1 k-point for the optics, 32 empty bands): 28 s on 4 vCPUs (Intel Xeon).", "Together these used 8.3 vCPU-minutes."]}}